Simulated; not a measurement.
{"formula": "FeRh4In3", "space_group": "P4/mmm", "property": "orbital make-up of the electronic states", "method": {"name": "r²SCAN, with Löwdin's projections of the states", "program": "our DFT code", "known_error": "In our tests on 61 crystals, our DFT code and VASP agreed within 0.05 eV on a centre and 1 point on a share nine times in ten, but another choice of orbitals often changes a share by 10 to 60% of itself, and typically moves a centre by 0.1 eV, or by 0.3 for an early metal's d and 0.7 for a metal's p."}, "notes": ["Our DFT code projects the states on free atoms' orbitals, made orthogonal by Löwdin's method, and our own script averages over energy, so counts and shares are approximate.", "A shell's centre is the mean energy of the middle 80% of its filled states, over all its element's atoms, and its marks are the means around their 10% and 90% points. Its count includes its share of the bonds, so a formally empty shell has one too.", "Energies are from the Fermi level, and states are counted down to −12 eV, or −17 for In 5s and In 5p. A shell may have gaps between its marks, so its centre is a mean and needn't be a level. Weight in a distant band can pull a mark far out, and the centre too.", "Densities of states are of both spins, and are converged to about 5%, except beside narrow peaks and in dips. Those at the Fermi level are averaged over about 0.1 eV, so beside a steep edge they take in its tail.", "The rest of the states lies in shells that aren't named, such as most elements' outer s, or in no orbital, as between the atoms. Most metals' empty p shells aren't projected on, so their neighbours' counts and shares take in part of that weight.", "These states are calculated without spin–orbit coupling, which would split In 5p.", "The remaining notes are on the crystal's structure and ground state.", "r²SCAN puts the magnetic metals Cr, Fe and Co too low in energy beside many of their compounds, so one that has been made can seem unstable, most of all where that element is among its competing phases.", "r²SCAN can give a metal moments that are too large, or that the real one lacks, and can choose the wrong order."], "caution": "The crystal's structure or ground state is in some doubt; see the notes after the results.", "structure": {"cell": {"a": 3.097, "c": 13.084}, "sites": [["Fe", "1a", 0, 0, 0], ["Rh", "2h", 0.5, 0.5, 0.1086], ["Rh", "2h", 0.5, 0.5, 0.3694], ["In", "1b", 0, 0, 0.5], ["In", "2g", 0, 0, 0.2405]], "relaxed_in": "r²SCAN", "starting_structure": "a calculated one from the Alexandria database"}, "values": {"filled_shells": {"Fe 3d": {"electrons_per_atom": 6.3, "centre_eV": -4.09, "lower_mark_eV": -5.6, "upper_mark_eV": -1.7}, "Rh 4d": {"electrons_per_atom": 8.5, "centre_eV": -2.62, "lower_mark_eV": -4.8, "upper_mark_eV": -1.2}, "In 5s": {"electrons_per_atom": 1.0, "centre_eV": -6.98, "lower_mark_eV": -9.3, "upper_mark_eV": -3.9}, "In 5p": {"electrons_per_atom": 2.1, "centre_eV": -4.19, "lower_mark_eV": -7.8, "upper_mark_eV": -1.4}}, "states_at_the_fermi_level_per_eV_per_atom": 0.32, "mean_states_per_eV_per_atom_in_ranges_from_the_fermi_level": {"−1.5 to 0 eV": 0.65, "−0.3 to 0 eV": 0.33, "0 to 0.3 eV": 0.45, "0 to 1.5 eV": 0.65}, "shares_at_the_fermi_level_percent": {"Rh 4d": 57, "In 5p": 18, "Fe 3d": 14, "In 5s": 2, "the rest": 9}, "states_at_the_fermi_level_per_eV_per_atom_of_its_element": {"Fe 3d": 0.36, "Rh 4d": 0.36, "In 5s": 0.018, "In 5p": 0.16}}, "ground_state": {"method": "r²SCAN", "program": "our DFT code", "energy_above_hull_meV_per_atom": 7, "magnetic_order": "antiferromagnetic", "kind_of_order_is_decided_in_this_method": false}, "notes_on_the_results": {"notes": ["Within 1.5 eV of the Fermi level the density of states, per eV and atom and averaged over about 0.1 eV, is highest (1.88) at the lower end of that range. Within 1.5 eV of the Fermi level it is lowest (0.28) at −0.65 eV.", "The remaining notes are on the crystal's structure and ground state.", "The magnetic order is undecided, since the lowest states are too close to rank with confidence."]}, "run_times": {"this_property": ["Our DFT code, r²SCAN single point with density of states (16 atoms, 363 k-points, 1,323-point k-mesh for the density of states, spin-polarised): 52 s on 16 vCPUs (AMD EPYC)."]}}